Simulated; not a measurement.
{"material": "amorphous SiO₂/largely crystalline HfO₂ with an oxide layer of 75% Ga and 25% Al", "family": "dipole layers between amorphous silica and largely crystalline hafnia", "design": {"dopant": "Al", "codopant": "Ga", "share": 75}, "added_cations_1e14_per_cm2": {"Al": 1.81, "Ga": 5.44}, "method": "Learned potentials made this structure. NEP89 quenched the two films, and PET-MAD relaxed them, and then, with every mass set to 25 u, melted the middle of the stack at 5000 K, held it at 3200 K for 4.5 ps, cooled it to 1400 K in 9 ps and then to 100 K, and relaxed it. r²SCAN at 500 eV (PAW, Γ point, dipole correction) then relaxed it for up to 12 steps, towards 0.12 eV/Å. Atoms tagged 0 stayed where the potentials put them, and those tagged 2 moved as one body. The undoped stacks' and crystalline oxides' values were calculated beforehand in the DFT code, with the same PAW files. A threshold shift is the vacuum step of a blank, which is the same stack with a layer of HfO₂, less this stack's.", "check_against_measurements": "This method missed its check: for six elements, differences between mean shifts were 0.32 V off, where 0.25 was allowed and predicting no change gives 0.44. That supports a large change's direction, and not its size. The other quantities are unchecked. Measured with Al alone, in other stacks: +40 mV for each 10¹⁴/cm² (Suarez-Segovia et al., IEEE Electron Device Letters), and +0.12 V for 0.56 nm of its oxide (Zheng et al., IEEE Transactions on Electron Devices, 2022). No measured shift was compared for Ga.", "limits": "There is no silicon channel, gate metal or fixed charge, and the layer was put at the interface by hand. The potentials have no explicit long-range electrostatics. PET-MAD's energies favour large dipoles more than r²SCAN's do, so it probably exaggerates differences between layers. The slab's free faces can set its gap. The melt's height is fixed by an assumed volume for each oxide, which the added thickness mostly repeats.", "note": "This is one small glass. Its step scatters from glass to glass by 0.6 to 1.2 V, depending on the layer, so only the mean of many is a prediction. A state's shares are as the DFT code divides it among the atoms, and another division would give other shares.", "zero_of_the_shifts": "The blank only adds HfO₂ to HfO₂, which should shift nothing, yet its vacuum step lies 0.26 ± 0.05 V from that of the stack with no layer, for an unknown cause. So the zero of these shifts is unsure by about that much, and those from the blank were mostly more negative than the measured ones.", "threshold_shift_of_all_cells_V": {"mean": 0.098, "standard_error": 0.073, "cells": 128, "mean_from_the_stack_with_no_layer": 0.363}, "r2SCAN": {"vacuum_step_hafnia_less_silica_eV": 0.492, "slab_gap_eV": 3.703, "highest_filled_state_shares": {"Si": 0.08, "O": 0.92, "Hf": 0.0, "Al": 0.0, "Ga": 0.0}, "lowest_empty_state_shares": {"Si": 0.01, "O": 0.43, "Hf": 0.47, "Al": 0.0, "Ga": 0.09}, "threshold_shift_V": -0.888, "largest_force_left_eV_per_angstrom": 0.11, "dopants": {"Al": {"effective_coordination_number": 4.28, "oxygen_bond_angstrom": 1.802, "share_of_its_oxygens_on_Si": 0.5, "share_of_its_oxygens_on_Hf": 0.38}, "Ga": {"effective_coordination_number": 4.09, "oxygen_bond_angstrom": 1.861, "share_of_its_oxygens_on_Si": 0.45, "share_of_its_oxygens_on_Hf": 0.59}}, "Si_O_Si_bridges": 39, "oxygens_on_one_Si": 17, "O_O_bonds": 0}, "structure_from_the_learned_potentials": {"cell_angstrom": [10.5, 10.5, 30.0], "elements": "Si O O Si Si Si Si O O Si Si O Si O O O O O O Si O O Si O O O O Si O Si O Si O O O O O O Si O O O Si O Si O Si Si O Si O Si Si O O Si O O O O O O O Si O Si O O O O O O O O O O Hf O O O O O O Hf Hf O Hf Hf Hf Hf O Hf O O Hf Hf Hf O O O O O O Hf Hf O O O O O O O Hf O O Hf O O O O O Hf O Hf O O O O O O O Hf O Hf O Hf Hf O O O Hf O Hf Hf O O Al O Ga O O O O Ga Al Ga O Ga O Ga O O Ga O", "tags": "11100111110010101000110110011010100010101011100001110010100110110111010111121121121111111211121121112122112111212211122121112212122112112111221111111111111111111111", "positions_angstrom": [[9.788, 0.727, 13.091], [1.426, 5.739, 11.391], [4.595, 10.004, 12.876], [3.596, 3.694, 6.851], [5.059, 10.08, 8.67], [8.9, 3.102, 11.868], [5.341, 0.048, 14.208], [9.013, 9.909, 13.699], [3.043, 1.91, 10.316], [2.381, 7.48, 15.044], [6.963, 6.134, 8.438], [6.933, 4.547, 8.728], [0.817, 9.709, 11.222], [4.485, 0.013, 5.46], [8.414, 3.598, 13.365], [4.47, 0.942, 7.974], [2.392, 9.269, 11.24], [0.477, 1.61, 8.118], [4.698, 9.013, 7.523], [1.615, 8.083, 7.309], [5.706, 5.554, 11.835], [10.147, 5.736, 9.58], [4.222, 6.594, 6.803], [7.759, 3.648, 10.922], [5.57, 3.116, 12.89], [10.227, 4.294, 7.46], [6.672, 10.283, 8.837], [4.011, 9.284, 11.502], [5.822, 5.201, 14.436], [5.058, 1.201, 6.457], [5.234, 4.076, 17.376], [3.952, 9.093, 6.059], [10.437, 10.387, 10.013], [4.401, 7.62, 5.523], [2.312, 8.982, 6.1], [0.42, 6.954, 7.237], [6.844, 0.736, 14.101], [8.428, 6.353, 7.735], [4.131, 2.56, 9.486], [5.656, 6.439, 7.546], [0.01, 8.316, 11.65], [4.059, 3.789, 8.398], [3.254, 1.761, 15.816], [3.508, 4.729, 13.23], [7.077, 3.211, 9.558], [4.502, 2.638, 6.006], [7.608, 0.792, 7.938], [0.862, 3.185, 7.935], [8.03, 2.126, 8.81], [6.162, 7.043, 11.362], [9.776, 6.445, 17.305], [0.63, 4.742, 10.448], [9.959, 5.845, 7.976], [2.048, 3.235, 6.834], [7.289, 7.772, 12.272], [10.395, 0.1, 8.371], [6.754, 6.954, 9.833], [1.39, 3.783, 9.361], [3.802, 5.15, 6.202], [4.516, 9.986, 10.138], [1.95, 0.853, 15.517], [8.996, 0.065, 7.509], [0.936, 4.666, 14.103], [5.14, 4.663, 13.067], [0.916, 9.347, 8.11], [2.498, 4.596, 14.48], [5.683, 2.481, 9.882], [4.738, 7.847, 11.452], [6.688, 1.162, 6.622], [3.449, 8.515, 15.61], [2.917, 7.122, 7.718], [10.298, 3.734, 11.441], [10.166, 9.098, 18.237], [9.42, 2.517, 19.517], [1.425, 3.316, 19.853], [6.729, 0.285, 24.54], [6.516, 2.63, 17.991], [5.832, 1.292, 19.404], [8.659, 6.061, 22.9], [8.656, 10.174, 20.024], [3.795, 2.448, 20.34], [9.923, 4.021, 22.158], [1.792, 4.686, 17.744], [4.969, 8.346, 16.894], [7.954, 9.977, 15.839], [7.987, 4.066, 17.784], [2.495, 1.448, 18.993], [5.31, 6.892, 19.98], [0.118, 2.405, 21.237], [5.256, 5.861, 23.409], [0.758, 0.608, 20.121], [5.612, 2.248, 21.391], [2.814, 5.914, 15.509], [3.569, 9.452, 23.368], [2.739, 8.668, 19.45], [10.332, 5.999, 21.584], [7.595, 7.639, 22.194], [3.288, 10.466, 20.302], [9.983, 6.93, 13.669], [7.341, 8.898, 17.752], [6.641, 4.862, 24.383], [2.917, 3.313, 15.395], [0.361, 7.562, 22.664], [5.489, 9.904, 23.349], [8.863, 7.588, 18.575], [6.901, 2.988, 15.792], [7.403, 2.728, 22.45], [3.752, 7.705, 21.061], [6.178, 6.101, 21.602], [2.241, 9.972, 17.944], [1.981, 2.524, 22.284], [1.124, 8.094, 20.307], [2.733, 0.596, 22.112], [6.054, 7.932, 23.52], [9.111, 7.593, 20.683], [6.7, 10.033, 19.522], [4.993, 8.904, 18.831], [6.374, 0.317, 21.732], [4.615, 4.148, 22.386], [7.769, 0.926, 17.602], [3.502, 6.593, 23.912], [2.974, 4.13, 21.222], [2.219, 7.467, 13.474], [9.672, 0.679, 18.581], [8.537, 9.318, 22.811], [9.881, 0.853, 22.255], [6.587, 3.546, 19.938], [8.893, 2.448, 24.489], [10.178, 3.382, 16.257], [1.829, 5.687, 21.877], [4.449, 1.339, 22.936], [0.04, 3.951, 18.217], [5.874, 9.492, 15.4], [8.171, 0.977, 23.37], [9.942, 0.136, 16.373], [10.214, 9.349, 21.476], [8.295, 4.104, 23.585], [0.788, 1.873, 17.822], [9.644, 5.26, 19.689], [7.122, 6.408, 19.028], [2.452, 7.72, 22.667], [1.447, 9.651, 22.416], [3.615, 5.301, 17.63], [6.81, 5.026, 16.111], [8.89, 1.483, 11.953], [5.514, 6.52, 16.801], [0.885, 6.923, 12.518], [6.494, 8.446, 20.725], [0.891, 9.408, 16.834], [3.684, 1.78, 17.384], [8.626, 5.438, 15.282], [10.053, 1.846, 14.216], [3.363, 7.275, 18.05], [6.851, 2.598, 14.023], [9.692, 6.898, 15.525], [7.845, 4.763, 19.512], [0.923, 7.894, 15.758], [8.918, 8.22, 12.865], [0.679, 0.239, 12.458], [9.739, 4.081, 14.616], [8.513, 8.192, 15.563], [4.005, 5.253, 19.664], [0.383, 1.711, 15.87], [4.451, 1.18, 14.917]]}, "structure_after_r2SCAN": {"cell_angstrom": [10.5, 10.5, 30.0], "elements": "Si O O Si Si Si Si O O Si Si O Si O O O O O O Si O O Si O O O O Si O Si O Si O O O O O O Si O O O Si O Si O Si Si O Si O Si Si O O Si O O O O O O O Si O Si O O O O O O O O O O Hf O O O O O O Hf Hf O Hf Hf Hf Hf O Hf O O Hf Hf Hf O O O O O O Hf Hf O O O O O O O Hf O O Hf O O O O O Hf O Hf O O O O O O O Hf O Hf O Hf Hf O O O Hf O Hf Hf O O Al O Ga O O O O Ga Al Ga O Ga O Ga O O Ga O", "tags": "11100111110010101000110110011010100010101011100001110010100110110111010111121121121111111211121121112122112111212211122121112212122112112111221111111111111111111111", "positions_angstrom": [[9.801, 0.719, 13.047], [1.429, 5.745, 11.387], [4.519, 9.989, 12.868], [3.596, 3.694, 6.851], [5.059, 10.08, 8.67], [8.889, 3.088, 11.857], [5.265, 0.006, 14.209], [8.996, 9.922, 13.631], [3.031, 1.876, 10.266], [2.316, 7.438, 15.077], [6.963, 6.134, 8.438], [6.933, 4.547, 8.728], [0.809, 9.68, 11.212], [4.485, 0.013, 5.46], [8.366, 3.539, 13.35], [4.47, 0.942, 7.974], [2.379, 9.221, 11.196], [0.477, 1.61, 8.118], [4.698, 9.013, 7.523], [1.615, 8.083, 7.309], [5.671, 5.517, 11.81], [10.149, 5.736, 9.576], [4.222, 6.594, 6.803], [7.748, 3.642, 10.917], [5.525, 3.063, 12.853], [10.227, 4.294, 7.46], [6.672, 10.283, 8.837], [3.991, 9.256, 11.485], [5.798, 5.13, 14.404], [5.058, 1.201, 6.457], [5.136, 3.963, 17.35], [3.952, 9.093, 6.059], [10.427, 10.369, 10.006], [4.401, 7.62, 5.523], [2.312, 8.982, 6.1], [0.42, 6.954, 7.237], [6.771, 0.683, 14.086], [8.428, 6.353, 7.735], [4.13, 2.544, 9.468], [5.656, 6.439, 7.546], [-0.004, 8.306, 11.658], [4.059, 3.789, 8.398], [3.17, 1.728, 15.814], [3.479, 4.699, 13.222], [7.072, 3.211, 9.555], [4.502, 2.638, 6.006], [7.608, 0.792, 7.938], [0.862, 3.185, 7.935], [8.03, 2.126, 8.81], [6.152, 7.008, 11.367], [9.589, 6.405, 17.287], [0.628, 4.743, 10.453], [9.959, 5.845, 7.976], [2.048, 3.235, 6.834], [7.277, 7.711, 12.289], [10.395, 0.1, 8.371], [6.749, 6.941, 9.835], [1.39, 3.783, 9.361], [3.802, 5.15, 6.202], [4.516, 9.97, 10.133], [1.865, 0.858, 15.466], [8.996, 0.065, 7.509], [0.907, 4.6, 14.09], [5.108, 4.614, 13.039], [0.916, 9.347, 8.11], [2.464, 4.556, 14.466], [5.68, 2.47, 9.865], [4.738, 7.83, 11.444], [6.688, 1.162, 6.622], [3.373, 8.446, 15.697], [2.917, 7.122, 7.718], [10.276, 3.758, 11.443], [9.935, 9.036, 18.155], [9.226, 2.438, 19.491], [1.226, 3.238, 19.834], [6.52, 0.195, 24.518], [6.42, 2.559, 17.99], [5.679, 1.242, 19.391], [8.45, 5.971, 22.878], [8.473, 10.059, 19.982], [3.576, 2.313, 20.361], [9.714, 3.931, 22.136], [1.644, 4.636, 17.74], [4.963, 8.248, 16.899], [7.835, 9.928, 15.817], [7.886, 4.025, 17.784], [2.306, 1.358, 18.982], [5.085, 6.814, 19.956], [-0.08, 2.321, 21.228], [5.047, 5.771, 23.387], [0.56, 0.542, 20.1], [5.409, 2.18, 21.375], [2.746, 5.867, 15.507], [3.36, 9.362, 23.346], [2.541, 8.57, 19.399], [10.125, 5.907, 21.58], [7.386, 7.549, 22.172], [3.065, 10.341, 20.281], [9.957, 6.876, 13.65], [7.15, 8.789, 17.661], [6.432, 4.772, 24.362], [2.916, 3.307, 15.415], [0.152, 7.472, 22.642], [5.28, 9.814, 23.327], [8.689, 7.521, 18.583], [6.841, 2.918, 15.778], [7.194, 2.638, 22.428], [3.529, 7.616, 21.026], [5.95, 6.02, 21.577], [2.018, 9.892, 17.923], [1.772, 2.434, 22.262], [0.902, 8.022, 20.228], [2.524, 0.506, 22.09], [5.845, 7.842, 23.498], [8.907, 7.511, 20.687], [6.495, 9.962, 19.542], [4.83, 8.894, 18.798], [6.165, 0.227, 21.71], [4.406, 4.058, 22.364], [7.622, 0.824, 17.567], [3.293, 6.503, 23.89], [2.77, 4.046, 21.197], [2.178, 7.467, 13.502], [9.504, 0.614, 18.569], [8.328, 9.228, 22.789], [9.672, 0.763, 22.233], [6.443, 3.476, 19.928], [8.684, 2.358, 24.467], [10.071, 3.345, 16.239], [1.62, 5.597, 21.855], [4.24, 1.249, 22.914], [-0.124, 3.902, 18.2], [5.785, 9.416, 15.356], [7.962, 0.887, 23.348], [9.82, 0.105, 16.308], [10.005, 9.264, 21.476], [8.086, 4.014, 23.563], [0.618, 1.81, 17.806], [9.472, 5.216, 19.669], [6.939, 6.358, 19.032], [2.243, 7.63, 22.645], [1.238, 9.561, 22.394], [3.498, 5.162, 17.616], [6.756, 4.954, 16.097], [8.925, 1.472, 11.889], [5.448, 6.41, 16.757], [0.865, 6.92, 12.518], [6.27, 8.364, 20.717], [0.69, 9.337, 16.797], [3.51, 1.726, 17.402], [8.563, 5.379, 15.235], [10.054, 1.841, 14.168], [3.377, 7.125, 18.14], [6.793, 2.552, 14.009], [9.592, 6.841, 15.503], [7.67, 4.72, 19.509], [0.832, 7.796, 15.778], [8.887, 8.202, 12.917], [0.703, 0.225, 12.437], [9.703, 4.038, 14.582], [8.454, 8.176, 15.422], [3.839, 5.094, 19.662], [0.294, 1.677, 15.864], [4.4, 1.129, 14.964]]}, "run_times": ["melt and quench of 2 cells with the learned potential PET-MAD, 64 runs (164 atoms): 2,758 to 4,999 s each on 4 vCPUs (AMD EPYC, Intel Xeon).", "r²SCAN relaxation, 128 runs (164 atoms): 114 to 558 s each on 16 vCPUs (AMD EPYC, Intel Xeon).", "HSE06 single point, 4 runs (164 atoms): 427 to 525 s each on 16 vCPUs (AMD EPYC)."]}